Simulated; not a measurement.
{"formula": "RuSi", "space_group": "Pm-3m", "property": "core-level shift in X-ray photoemission", "of": {"line": "Si 2p", "reference": "silicon, in space group 227"}, "method": {"name": "r²SCAN without spin–orbit coupling, with a core electron lifted to the Fermi level on one atom in a supercell of 32 atoms, and the valence electrons relaxed (ΔSCF). Our own script subtracts the reference crystal's result", "program": "VASP 6.6.1, with our DFT code and pydefect 0.10.1 for a charged supercell's images", "known_error": "In our tests on 43 lines of metals it missed the measured shifts by 0.3 eV on average, and Pd's and Pt's in intermetallics were about 0.6 too high."}, "notes": ["The reference is counted from its valence band's top, so the shift is higher than it would be from its Fermi level, by up to its gap. The reference's hole is corrected for its periodic images, and that is subtracted with it.", "A positive shift is a higher binding energy than the reference's. The initial-state part is from the level's depth in the ground state, and the screening part is positive where the hole is screened less well than in the reference. Satellites, vibrations and surfaces are left out.", "The level's depth is from the crystal's own cell, and the screening part from two runs of the supercell with the same settings, with the hole and without. There the hole's atom is a species of its own, and the others may have softer PAW files.", "The reference was calculated at its measured structure.", "The remaining notes are on the crystal's structure and ground state.", "A real form can lie above another if it is made at high pressure or temperature. DFT can also misrank two forms, as r²SCAN puts rutile above anatase, and hcp Co above bcc."], "structure": {"cell": {"a": 2.913}, "sites": [["Ru", "1a", 0, 0, 0], ["Si", "1b", 0.5, 0.5, 0.5]], "relaxed_in": "r²SCAN", "starting_structure": "a calculated one from the Materials Project"}, "values": {"binding_energy_from_the_fermi_level_eV": 100.2, "binding_energy_shift_eV": 1.41, "initial_state_part_eV": 1.69, "screening_part_eV": -0.28, "counted_from": "the Fermi level", "reference_counted_from": "the valence band's top"}, "ground_state": {"method": "r²SCAN", "program": "our DFT code", "energy_above_hull_meV_per_atom": 10, "magnetic_order": "none"}, "notes_on_the_results": {"notes": ["The remaining notes are on the crystal's structure and ground state.", "The crystal lies 10 meV per atom above another structure of this formula, one from the Materials Project in space group P2_13."]}, "run_times": {"this_property": ["Our DFT code, r²SCAN DFPT permittivity and Born charges with their ground state (2 atoms, 9×9×9 k-mesh, further k-points of its own for the field's response): 3 s on 4 vCPUs (AMD EPYC).", "pydefect, image-charge correction: 2 s on 4 vCPUs (AMD EPYC).", "Its runs, timed or not, include those on its reference."]}}